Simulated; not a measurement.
{"formula": "RaSr3F8", "space_group": "Pm-3m", "property": "relaxed structure and formation energy", "method": {"name": "r²SCAN", "program": "dft", "known_error": "On oxides and halides in our tests, it missed measured formation enthalpies by 0.07 eV per atom and volumes by 1% on average."}, "notes": ["A learned potential took the relaxation's first steps, and DFT finished it. No distortion of lower symmetry was looked for, except any that an order of spins or orbitals brings, so the crystal may be unstable against one.", "The values with spin–orbit coupling rest on a further run, with no atom moved. All the others leave it out.", "The hull is built from a list of measured and predicted phases of these elements, in the same method. Most of those were relaxed by a learned potential and then loosely by DFT, which in a few left the potential's cell as it was.", "The formation energy is relative to bcc Ra, fcc Sr (ferromagnetic in r²SCAN, unlike the real metal; the moments lower that metal by about 8 meV per Sr atom) and F₂ molecules.", "Our list of phases has no other structure of this formula, so none was compared.", "Nearly all the compounds of Ra from which the hull is built are copies of like elements' compounds, so a missing competing phase is likelier than usual.", "Radium has no stable isotope, so this crystal is radioactive.", "The gap of a halide in r²SCAN is typically 25 to 35% too narrow, by our tests.", "With spin–orbit coupling a gap in r²SCAN is usually too narrow, so it needn't be nearer the real one than the gap without."], "values": {"formation_energy_eV_per_atom": -4.169, "energy_above_hull_meV_per_atom": 29, "cohesive_energy_eV_per_atom": 5.33, "band_gap_eV": 6.75, "gap_is_direct": false, "least_direct_gap_eV": 7.17, "density_g_per_cm3": 5.06, "volume_Å3_per_atom": 17.52, "magnetic_order": "none", "formation_energy_with_spin_orbit_eV_per_atom": -4.168, "band_gap_with_spin_orbit_eV": 6.6, "least_direct_gap_with_spin_orbit_eV": 6.98, "dimensions_of_bonding": 3, "is_polar": false, "nearest_neighbours_Å": {"Sr–F": 2.54, "Ra–F": 2.68}, "neighbours": {"Ra": "8 F at 2.68 Å [RaF₈ cube]", "Sr": "8 F at 2.54 Å [SrF₈ cube]", "F": "3 Sr at 2.54 Å and 1 Ra at 2.68 Å"}, "lowest_mixture_of_other_formulas": [{"formula": "SrF2", "space_group": "Fm-3m", "share_of_atoms": 0.75, "formation_energy_eV_per_atom": -4.24, "structure_is_from": "the Materials Project"}, {"formula": "RaF2", "space_group": "Fm-3m", "share_of_atoms": 0.25, "formation_energy_eV_per_atom": -4.072}], "energy_above_that_mixture_meV_per_atom": 29}, "structure": {"cell": {"a": 5.947}, "sites": [["Ra", "1a", 0, 0, 0], ["Sr", "3c", 0, 0.5, 0.5], ["F", "8g", 0.2607, 0.2607, 0.2607]], "relaxed_in": "r²SCAN", "before_relaxation": {"source": "a guess, made by putting other elements into another crystal's structure, with its cell estimated from like compounds, by learned potentials and a fit to DFT's volumes", "space_group": "Pm-3m", "cell": {"a": 5.921}, "sites": [["Ra", "1a", 0, 0, 0], ["Sr", "3c", 0, 0.5, 0.5], ["F", "8g", 0.2597, 0.2597, 0.2597]]}}, "notes_on_the_results": {"notes": ["Through its 8 F, Ra shares edges with 12 Sr. Through its 8 F, Sr shares edges with 4 Ra and 8 Sr.", "The relaxed crystal is itself among the listed phases, one built by analogy with a form of BaSr₃F₈.", "No moments survive from a start with parallel spins.", "The band gap is indirect, from M to Γ. The least direct gap lies at Γ."]}, "run_times": {"relaxation_and_ground_state": ["The learned potential PET-MAD, first guess at the structure, which DFT may not use (12 atoms): 10 s on 4 vCPUs (Intel Xeon).", "r²SCAN single point, 3 runs (12 atoms): from 8 s (32 k-points) to 22 s (54 k-points, spin-polarised) on 4 vCPUs (Intel Xeon), summing to 40 s.", "r²SCAN relaxation (12 atoms, 54 k-points, 5 steps): 32 s on 4 vCPUs (Intel Xeon).", "r²SCAN single point with band energies, 2 runs (12 atoms, 54 k-points): 7 s (bands at 19 k-points) and 11 s (bands at 6 k-points) on 4 vCPUs (Intel Xeon).", "r²SCAN+SOC single point with band energies (12 atoms, 32 k-points, bands at 8 k-points): 72 s on 4 vCPUs (Intel Xeon).", "r²SCAN+SOC single point with band energies (12 atoms, 32 k-points, with a search for the band edges over many further k-points): 1.8 min on 16 vCPUs (Intel Xeon).", "Together these used 40 vCPU-minutes."]}}